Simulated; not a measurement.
{"formula": "NbBO4", "space_group": "I-4", "property": "band gap", "method": {"name": "HSE06, without phonons or spin–orbit coupling, but for the values that name the coupling", "program": "dft"}, "notes": ["HSE06's band edges were sought on its k-mesh, at points where the ground state's bands lie at or near their edges, and where its own levels pointed to a narrower gap. So a place that symmetry doesn't fix is usually taken from those bands, and is only rough.", "Coordinates of k are in the reciprocal axes of the conventional cell."], "structure": {"cell": {"a": 5.292, "c": 7.581}, "sites": [["Nb", "2a", 0, 0, 0], ["B", "2c", 0, 0.5, 0.25], ["O", "8g", 0.0471, 0.2795, 0.139]], "relaxed_in": "r²SCAN", "starting_structure": "a calculated one from the Alexandria database"}, "values": {"band_gap_eV": 6.07, "gap_type": "indirect", "valence_top_at": "Γ", "conduction_bottom_at": "near k = (0.23, 0.53, 0)", "least_direct_gap_eV": 6.21, "least_direct_gap_at": "Γ", "band_gap_with_spin_orbit_eV": 6.03}, "ground_state": {"method": "r²SCAN", "program": "dft", "energy_above_hull_meV_per_atom": 161, "band_gap_eV": 4.96, "magnetic_order": "none"}, "notes_on_the_results": {"notes": ["The gap with spin–orbit coupling is HSE06's, less the 0.04 eV that the coupling takes from the gap in r²SCAN on this structure.", "The remaining notes are on the crystal's structure and ground state.", "The crystal lies 161 meV per atom above another structure of this formula, a measured one (COD 9012847) in space group I4_1/amd."], "on_the_method": {"known_error": "In our tests on 35 oxides of early transition metals to which it gave over 4 eV, HSE06's gap was always wider than the measured one, mostly an edge of absorption, by 1.0 eV on average."}}, "run_times": {"this_property": ["HSE06 single point with band energies (6 atoms, 4×4×4 k-mesh, bands at 2 k-points): 9 s on 16 vCPUs (AMD EPYC).", "r²SCAN+SOC single point with band energies (6 atoms, 108 k-points, with a search for the band edges over many further k-points): 7 s on 16 vCPUs (AMD EPYC).", "Together these used 4.3 vCPU-minutes.", "Of these, the runs added for a study of the band edges with spin–orbit coupling (methods run: r²SCAN+SOC) used 1.9 vCPU-minutes.", "A calculation may also rest on runs that weren't added for it."]}}